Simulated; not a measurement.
{"formula": "AgTe2", "space_group": "Pa-3", "property": "orbital make-up of the electronic states", "method": {"name": "r²SCAN+rVV10, with Löwdin's projections of the states", "program": "our DFT code", "known_error": "In our tests on 61 crystals, our DFT code and VASP agreed within 0.05 eV on a centre and 1 point on a share nine times in ten, but another choice of orbitals often changes a share by 10 to 60% of itself, and typically moves a centre by 0.1 eV, or by 0.3 for an early metal's d and 0.7 for a metal's p."}, "notes": ["Our DFT code projects the states on free atoms' orbitals, made orthogonal by Löwdin's method, and our own script averages over energy, so counts and shares are approximate.", "A shell's centre is the mean energy of the middle 80% of its filled states, over all its element's atoms, and its marks are the means around their 10% and 90% points. Its count includes its share of the bonds, so a formally empty shell has one too.", "Energies are from the Fermi level, and states are counted down to −12 eV, or −17 for Te 5s and Te 5p. A shell may have gaps between its marks, so its centre is a mean and needn't be a level. Weight in a distant band can pull a mark far out, and the centre too.", "Densities of states are of both spins, and are converged to about 5%, except beside narrow peaks and in dips. Those at the Fermi level are averaged over about 0.1 eV, so beside a steep edge they take in its tail.", "The rest of the states lies in shells that aren't named, such as most elements' outer s, or in no orbital, as between the atoms. Most metals' empty p shells aren't projected on, so their neighbours' counts and shares take in part of that weight.", "These states are calculated without spin–orbit coupling, which would split Te 5p."], "caution": "The crystal's structure or ground state is in some doubt; see the notes after the results.", "structure": {"cell": {"a": 6.96}, "sites": [["Ag", "4a", 0, 0, 0], ["Te", "8c", 0.3872, 0.3872, 0.3872]], "relaxed_in": "r²SCAN+rVV10", "starting_structure": "a calculated one, made by putting other elements into a structure from the Materials Project or the Crystallography Open Database and relaxing it with the learned potential PET-OMat"}, "values": {"filled_shells": {"Ag 4d": {"electrons_per_atom": 9.8, "centre_eV": -4.51, "lower_mark_eV": -5.3, "upper_mark_eV": -3.2}, "Te 5s": {"electrons_per_atom": 1.9, "centre_eV": -11.44, "lower_mark_eV": -12.9, "upper_mark_eV": -7.3}, "Te 5p": {"electrons_per_atom": 4.3, "centre_eV": -3.04, "lower_mark_eV": -5.7, "upper_mark_eV": -0.6}}, "states_at_the_fermi_level_per_eV_per_atom": 0.59, "mean_states_per_eV_per_atom_in_ranges_from_the_fermi_level": {"−1.5 to 0 eV": 0.57, "−0.3 to 0 eV": 0.64, "0 to 0.3 eV": 0.52, "0 to 1.5 eV": 0.24}, "shares_at_the_fermi_level_percent": {"Te 5p": 81, "Ag 4d": 14, "Te 5s": 1, "the rest": 4}, "states_at_the_fermi_level_per_eV_per_atom_of_its_element": {"Ag 4d": 0.24, "Te 5s": 0.01, "Te 5p": 0.72}}, "ground_state": {"method": "r²SCAN+rVV10", "program": "our DFT code", "energy_above_hull_meV_per_atom": 10, "magnetic_order": "none"}, "notes_on_the_results": {"notes": ["Within 1.5 eV of the Fermi level the density of states, per eV and atom and averaged over about 0.1 eV, is highest (0.79) at −0.40 eV. It stays above half of that from −0.58 to +0.42 eV. Within 1.5 eV of the Fermi level it is lowest (0.022) at +1.15 eV.", "The remaining notes are on the crystal's structure and ground state.", "Only estimates put some other structures of this formula higher, so one may still be lower. They rest partly on a stored DFT result in our DFT code's r²SCAN, shifted by a fit to the scale of our DFT code's r²SCAN+rVV10, and partly on a structure that a learned potential relaxed, and DFT didn't."]}, "run_times": {"this_property": ["Our DFT code, r²SCAN+rVV10 single point with density of states (12 atoms, 5×5×5 k-mesh, 10×10×10 k-mesh for the density of states): 32 s on 16 vCPUs (Intel Xeon)."]}}